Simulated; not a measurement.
{"reaction": "SeH(OSiMe3) → Se + SiMe3(OH)", "what": "Reductive elimination of H–OSiMe3 from hydrido(trimethylsiloxo)selenium, in the gas", "ligands": {"OSiMe3": "trimethylsiloxo"}, "about": "Each species is calculated as one uncharged molecule in vacuum, in its lowest form found, whatever its form in a real solid, liquid or vapour. Molecules are chosen to fill series, and some have never been made.", "series": ["Reductive elimination of H–OSiMe3 from MH(OSiMe3), in the gas", "Reductive elimination of H–X from SeHX, in the gas"], "method": {"program": "The DFT code, in Gaussian basis sets, with all electrons and scalar relativity (X2C).", "structures": "Shapes, conformers and spins were searched with the learned potential OrbMol-v2. The lowest few of each spin were then relaxed in PBE0-D3(BJ), which also gave the harmonic vibrations. That used x2c-TZVPPall on C and H, and the energies' basis on other atoms.", "energies": "Single points on those structures, each with a search for lower electronic states, in x2c-TZVPPall (quadruple zeta from K on) with added diffuse functions, and with no counterpoise correction. Open shells are unrestricted, and so is a singlet where that lowers it. Each species has the spin that is lowest in ωB97M-V, which is the main method. ωB97M(2) is a double hybrid.", "CCSD(T)": "On restricted Hartree–Fock orbitals, in x2c-TZVPPall, plus MP2's change on going to x2c-QZVPPall with added diffuse functions. Hf to Hg instead have cc-pwCVTZ-PP and cc-pwCVQZ-PP, with core potentials. The valence is correlated, with any shells just under it, and the rest is frozen. It isn't extrapolated to a complete basis.", "thermal_terms": "An ideal gas at 1 bar, of rigid rotors with PBE0-D3(BJ)'s unscaled harmonic vibrations. The entropy of modes under about 100 cm⁻¹ is damped by Grimme's formula. Only one conformer counts, so entropies and free energies of floppy molecules are rough. All the methods share these terms, and the spin–orbit shift.", "charges_and_bond_orders": "Intrinsic charges and spin populations come from the DFT code's own form of intrinsic atomic orbitals, and bond orders are Wiberg–Mayer indices in similar orbitals.", "spin_orbit_coupling": "Only degenerate radicals' first-order lowering is counted, from their PBE0 orbitals, or for a free atom from the DFT code's built-in PBE atom."}, "check_against_measurements": "This reaction counts as unchecked, as the check had too few cases like it. On 16 measured enthalpies of reductive elimination (of H2, CH4, SiH4 or a halogen, mostly from groups 13 and 14), ωB97M-V is off by a mean of 11 kJ/mol (3.7%), and passes the marks that were set beforehand.", "check_of_the_search": "Of 139 random reactions that were searched again, with 2.5 times the effort and other random starts, 0 of 263 species and 2 of 32 saddles came out over 4 kJ/mol lower. The largest fall in a barrier was 41 kJ/mol (13%). The reaction enthalpies moved by a mean of 0.1 kJ/mol (0.04%). That leaves out 1 whose repeat hadn't ended.", "products_less_reactants": {"enthalpy_at_298_K_kJ_per_mol": {"ωB97M-V": 81.6, "PBE0-D3(BJ)": 90.7, "r²SCAN-D4": 93.1, "ωB97M(2)": 90.6, "CCSD(T)": 79.9}, "agreement": "The 5 values agree on its sign. They span 13 kJ/mol, or 16% of ωB97M-V's.", "its_parts_kJ_per_mol": {"ωB97M-V electronic energy": 87.4, "spin–orbit shift": -12.1, "PBE0-D3(BJ) zero-point energy": 4.8, "heating to 298 K": 1.6}, "PBE0-D3(BJ)_entropy_at_298_K_J_per_mol_K": 121, "ωB97M-V_Gibbs_energy_at_1_bar_kJ_per_mol": {"298 K": 45, "500 K": 20, "700 K": -6}, "D3(BJ)_dispersion's_part_of_PBE0's_value_kJ_per_mol": 9.5}, "barrier": {"path": "One step, in the reactant's spin, in which a hydrogen moves from the centre to the ligand, which leaves. No other mechanism was searched, and one may be faster. No saddle in the product's spin was searched, nor the crossing to it, so the real rate may be higher or lower by powers of ten.", "search": "It's the lowest found in 24 tries with the learned potential OrbMol-v2, refined in PBE0-D3(BJ). Only the potential's own saddle, which lies close by, was followed downhill to both sides.", "check_against_measurements": "This reaction counts as unchecked, as the check had too few cases like it. A check on 9 measured activation energies (of β-hydride elimination from alkyls of B, Al and Ga, and of the decay of SiH4, Si2H6 and GeH4) missed its marks, as only 5 gave a saddle in PBE0. With ωB97M-V added for such saddles, 9 of the same cases give one, and ωB97M-V is off by a mean of 10 kJ/mol (6.3%), and most on Si2H6, whose saddle lies under its products. Its changes between like molecules are 83% off, and too few are clear for a verdict.", "notes": ["The saddle is a singlet, and leads to products of that spin or to their complex. Reaching the triplet product needs a change of spin, and a saddle in that spin may lie lower."], "from_the_separate_reactants_to_the_saddle_without_tunnelling": {"enthalpy_at_298_K_kJ_per_mol": {"ωB97M-V": 172.2, "PBE0-D3(BJ)": 167.3, "r²SCAN-D4": 161.4, "ωB97M(2)": 169.9, "CCSD(T)": 166.6}, "agreement": "The 5 values agree on its sign. They span 11 kJ/mol, or 6% of ωB97M-V's.", "its_parts_kJ_per_mol": {"ωB97M-V electronic energy": 179.5, "spin–orbit shift": 0.0, "PBE0-D3(BJ) zero-point energy": -6.7, "heating to 298 K": -0.6}, "PBE0-D3(BJ)_entropy_at_298_K_J_per_mol_K": -4, "ωB97M-V_Gibbs_energy_at_1_bar_kJ_per_mol": {"298 K": 173, "500 K": 174, "700 K": 176}, "D3(BJ)_dispersion's_part_of_PBE0's_value_kJ_per_mol": -0.3}, "saddle_in_PBE0-D3(BJ)": {"imaginary_wavenumber_cm⁻¹": 1546, "breaking": [{"bond": "Se–H", "length_Å": 1.588, "order": 0.6}, {"bond": "Se–O", "length_Å": 1.982, "order": 0.84}], "forming": [{"bond": "O–H", "length_Å": 1.304, "order": 0.31}], "moving_hydrogen's_intrinsic_charge_e": 0.28, "centre's_intrinsic_charge_e": -0.07, "atoms_Å": "Se 0.000 0.000 0.000; H -0.394 0.714 -1.363; C -2.598 2.585 -0.282; Si -2.937 0.803 -0.693; C -4.111 0.643 -2.129; C -3.515 -0.154 0.792; O -1.519 0.061 -1.271; H -2.225 3.129 -1.153; H -3.517 3.076 0.049; H -1.860 2.670 0.516; H -4.269 -0.405 -2.392; H -5.081 1.080 -1.877; H -3.727 1.161 -3.010; H -2.784 -0.105 1.601; H -4.456 0.257 1.165; H -3.681 -1.204 0.542"}}, "rates": {"method": "Transition-state theory for this one path, with no tunnelling or recrossing. It's capped where the step or its reverse would outrun the collisions of hard spheres 5 Å across. No saddle in the product's spin was searched, nor the crossing to it, so the real rate may be higher or lower by powers of ten. It's the forward rate alone, in the high-pressure limit, so a small molecule at a reactor's pressure can be far slower, and a surface far faster. The rates aren't checked against measurements, and an error of 10 kJ/mol changes one 8-fold at 300 °C. The methods share their entropies, whose error can be tenfold too, and isn't in the spread.", "200 °C": {"log10_of_the_rate_per_s": {"ωB97M-V": -6.2, "PBE0-D3(BJ)": -5.7, "r²SCAN-D4": -5.0, "ωB97M(2)": -6.0, "CCSD(T)": -5.6}, "spread_across_methods_in_powers_of_ten": 1.2, "in_ωB97M-V": {"set_by": "the saddle", "ΔH_kJ_per_mol": 172, "log10_of_the_prefactor_of_exp(−ΔH/RT)_per_s": 12.7}}, "300 °C": {"log10_of_the_rate_per_s": {"ωB97M-V": -2.8, "PBE0-D3(BJ)": -2.4, "r²SCAN-D4": -1.9, "ωB97M(2)": -2.6, "CCSD(T)": -2.3}, "spread_across_methods_in_powers_of_ten": 1.0, "in_ωB97M-V": {"set_by": "the saddle", "ΔH_kJ_per_mol": 171, "log10_of_the_prefactor_of_exp(−ΔH/RT)_per_s": 12.7}}, "400 °C": {"log10_of_the_rate_per_s": {"ωB97M-V": -0.5, "PBE0-D3(BJ)": -0.1, "r²SCAN-D4": 0.4, "ωB97M(2)": -0.3, "CCSD(T)": 0.0}, "spread_across_methods_in_powers_of_ten": 0.8, "in_ωB97M-V": {"set_by": "the saddle", "ΔH_kJ_per_mol": 171, "log10_of_the_prefactor_of_exp(−ΔH/RT)_per_s": 12.8}}}, "species": [{"species": "SeH(OSiMe3)", "name": "hydrido(trimethylsiloxo)selenium", "formula": "C3H10OSeSi", "spin": "singlet", "starts_relaxed": {"by the learned potential": 32, "by DFT, until clearly higher": 1}, "in_PBE0-D3(BJ)": {"bonds_to_the_centre": [{"ligand": "H", "count": 1, "distances_Å": {"Se–H": 1.475}, "bond_order": 0.96, "relaxed_force_constant_N_per_m": 328, "ligand's_intrinsic_charge_e": 0.06}, {"ligand": "OSiMe3", "count": 1, "distances_Å": {"Se–O": 1.792}, "bond_order": 0.88, "relaxed_force_constant_N_per_m": 357, "ligand's_intrinsic_charge_e": -0.34}], "angles_degrees": {"H–Se–O": [97]}, "centre's_charge_e": {"intrinsic": 0.28, "Bader": 0.59}, "dipole_moment_D": 1.34, "highest_filled_level_eV": -6.54, "orbital_gap_eV": 5.4, "zero_point_energy_kJ_per_mol": 322.2, "entropy_at_298_K_J_per_mol_K": 425, "strongest_harmonic_infrared_bands_[cm⁻¹,km/mol]": [[822, 47], [861, 303], [920, 267], [1274, 128], [3131, 30]], "atoms_Å": "Se 0.000 0.000 0.000; H 0.604 1.299 -0.353; C -2.444 2.699 0.005; Si -2.834 0.922 -0.408; C -4.057 0.803 -1.806; C -3.441 0.020 1.108; O -1.465 0.167 -1.018; H -2.053 3.229 -0.866; H -3.346 3.220 0.337; H -1.707 2.769 0.807; H -4.249 -0.240 -2.067; H -5.008 1.264 -1.527; H -3.682 1.311 -2.697; H -2.695 0.043 1.905; H -4.354 0.483 1.490; H -3.663 -1.024 0.879"}}, {"species": "Se", "name": "selenium atom", "formula": "Se", "spin": "triplet", "⟨S²⟩_in_ωB97M-V": 2.003, "spins_tried": ["singlet", "triplet"], "electronic_energies_of_other_low_spins_over_this_one_kJ_per_mol": {"broken-symmetry singlet (a mixture of spins, with ⟨S²⟩ = 1.01 in ωB97M-V)": {"ωB97M-V": 37.3, "PBE0-D3(BJ)": 37.9, "r²SCAN-D4": 34.9, "ωB97M(2)": 42.4}}, "in_PBE0-D3(BJ)": {"centre's_intrinsic_spin_population": 2.0, "dipole_moment_D": 0.0, "highest_filled_level_eV": -6.86, "orbital_gap_eV": 2.66, "zero_point_energy_kJ_per_mol": 0.0, "entropy_at_298_K_J_per_mol_K": 177, "atoms_Å": "Se 0.000 0.000 0.000"}}, {"species": "SiMe3(OH)", "name": "trimethylsilanol", "formula": "C3H10OSi", "smiles": "C[Si](C)(C)O", "spin": "singlet"}], "run_times": ["search over shapes, conformers and spins, with the learned potential OrbMol-v2, 2 runs (15 to 16 atoms): 25 to 61 s each on 4 vCPUs (AMD EPYC).", "PBE0-D3(BJ) relaxations and vibrations, in the DFT code (16 atoms): 109 s on 8 vCPUs (AMD EPYC).", "single points in four functionals, with PBE0's charges and bond orders, in the DFT code, 2 runs (16 atoms): 138 to 198 s each on 8 vCPUs (AMD EPYC).", "PBE0-D3(BJ) relaxations and vibrations, in the DFT code, 2 runs (1 to 15 atoms): 22 to 84 s each on 4 vCPUs (AMD EPYC).", "single points in four functionals, with PBE0's charges and bond orders, in the DFT code, 3 runs (1 to 15 atoms): 11 to 85 s each on 4 vCPUs (AMD EPYC).", "CCSD(T) in a triple-zeta basis, and MP2 in a quadruple-zeta one, in the DFT code, 3 runs (15 to 16 atoms): 52 to 155 s each on 16 vCPUs (AMD EPYC).", "CCSD(T) in a triple-zeta basis, and MP2 in a quadruple-zeta one, in the DFT code (1 atoms): 7 s on 4 vCPUs (AMD EPYC).", "search for the saddle point, with the learned potential OrbMol-v2 (16 atoms): 236 s on 4 vCPUs (AMD EPYC).", "PBE0-D3(BJ) saddle search and vibrations, in the DFT code (16 atoms): 103 s on 8 vCPUs (AMD EPYC)."]}